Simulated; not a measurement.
{"formula": "Li2S", "space_group": "Fm-3m", "property": "relaxed structure and ground state", "method": {"name": "r²SCAN+D4", "program": "dft", "in_general": "The crystal is relaxed with density functional theory in a plane-wave PAW code, using r²SCAN+D4, with spin. That is r²SCAN, a meta-GGA functional, with the D4 correction for dispersion forces. DFT starts from a learned potential's guess (PET-MAD or PET-OMat) where that lies near the starting structure, and from the starting structure too where the guess goes far. A few collinear magnetic orders are tried wherever a moment survives, and the relaxation keeps the starting symmetry unless such an order lowers it. All this is at 0 K, for perfectly ordered crystals, without zero-point energy, spin–orbit coupling or a Hubbard U. D4 adds an attraction between pairs of atoms, whose strength goes by their elements, their numbers of neighbours and their estimated charges, and a term for triples. For many elements the pairs' strength can change abruptly with the number of neighbours, which put steps of up to 40 meV per atom in the energies of their measured crystals as we scaled the cells. Such steps turned up with Be, Na, Mg, K, Ca, Cr, Mn, Fe, Co, Ni, Rb, Sr, Tc, Ru, Pd, In, Sn, Cs, Ba, Eu, Re, Os, Tl and Pb, though seldom with some of them. Smaller ones, of up to about 7 meV per atom, also turned up with some of the other elements, most often Mo and W."}, "values": {"volume_Å3_per_atom": 15.2, "density_g_per_cm3": 1.67, "formation_energy_eV_per_atom": -1.518, "band_gap_eV": 3.87, "least_direct_gap_eV": 5.02, "magnetic_order": "none"}, "structure": {"cell": {"a": 5.671}, "sites": [["Li", "8c", 0.25, 0.25, 0.25], ["S", "4a", 0, 0, 0]], "relaxed_in": "r²SCAN+D4", "starting_structure": "a measured one from the Crystallography Open Database", "before_relaxation": {"space_group": "Fm-3m", "cell": {"a": 5.723}, "sites": [["Li", "8c", 0.25, 0.25, 0.25], ["S", "4a", 0, 0, 0]]}}, "measured": ["Measured at an unlisted temperature: a = 5.723 Å (Solid State Ionics, Proc. Symp. A2 Int. Conf. Adv. Mater. 1991, 325, 1992; COD 1539542). The relaxed volume is 2.7% smaller."], "notes_on_the_results": {"notes": ["Relaxed Li₂S: space group Fm-3m, 3 atoms in the primitive cell, 15.20 Å³ per atom, 1.67 g/cm³", "Neighbours: Li has 4 S at 2.46 Å [LiS₄ tetrahedron]. S has 8 Li at 2.46 Å [SLi₈ cube]. The shortest Li–Li distance is 2.84 Å.", "Formation energy: −1.518 eV per atom, from bcc Li (space group Im-3m) and orthorhombic S₈ (space group Fddd).", "Magnetism: no moments survive from a start with parallel spins.", "Band gap (r²SCAN+D4): 3.87 eV, indirect, from Γ to X. The least direct gap is 5.02 eV, at Γ."]}, "run_times": {"this_calculation": ["r²SCAN+D4 single point, 2 runs (3 atoms): 4 s (6×6×6 k-mesh, spin-polarised) and 4 s (9×9×9 k-mesh) on 4 vCPUs (Intel Xeon).", "r²SCAN+D4 relaxation (3 atoms, 6×6×6 k-mesh, 4 steps): 4 s on 4 vCPUs (Intel Xeon).", "r²SCAN+D4 single point with band energies, 2 runs (3 atoms, 6×6×6 k-mesh): 4 s (bands at 52 k-points) and 8 s (bands at 5 k-points) on 4 vCPUs (Intel Xeon).", "Together these used 96 vCPU-seconds."]}}